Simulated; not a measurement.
{"formula": "Ba2PrSbO6", "space_group": "R-3", "property": "lattice thermal conductivity", "of": {"temperature_K": 300}, "method": {"name": "the phonons' Boltzmann equation with three-phonon, four-phonon and isotope scattering, and wave-like tunnelling between branches, on forces from r²SCAN", "program": "Our DFT code, phono3py 4.13 and FourPhonon 1.3, with our own scripts for the force constants", "known_error": "In our test of r²SCAN near 300 K on 7 crystals with such strongly damped phonons, it was typically a factor of 1.4 from the measured value, and mostly too low."}, "notes": ["The crystal is taken as perfectly ordered, and any mixing of its elements on one kind of site, as in a solid solution, would usually lower the conductivity, and greatly if their masses differ widely.", "The conductivity is a mean over directions, for the perfect lattice as it is at 0 K, whether or not that survives to this temperature.", "The force constants were fitted to the forces in 142 randomly displaced supercells, with Born charges found by perturbation theory in our DFT code with r²SCAN.", "The strongest bonds set the cubic forces' share, which says little of a loosely held atom.", "The carriers' medians are weighted by the heat that each mode carries, and that of the free path needn't be the product of the other two. These medians follow whichever modes still carry the heat, so more scattering can raise them.", "Branches are counted from the lowest at each wavevector.", "The phonons' mesh has 1,215 wavevectors, and a listed mode's share of the heat is that of all its equivalent wavevectors together. The modes nearest Γ also stand for the longer waves that the mesh misses, so their shares, and those of the lowest frequencies, depend on the mesh. The four-phonon rates are sampled at random, so the lifetime and share of a mode that is scattered mostly that way can be far off.", "Tunnelling between branches is in the conductivity, and is left out of the shares of the heat and of the medians.", "The 4f levels of Pr, which scatter phonons and hold heat in a real crystal, are left out.", "Wavevectors q are in the reciprocal axes of the conventional cell.", "Our tests of these vibrations against measurement had no crystal with a partly filled 4f shell in the core.", "The values leave out spin–orbit coupling.", "The remaining notes are on the crystal's structure and ground state.", "Pr is calculated as trivalent, with its 4f electrons held in the core, so their moment and levels are left out. Its PAW file is pslibrary's, regenerated with an added f projector that was set by agreement with VASP.", "Pr's filled 4f level can really lie above the anions' bands, and narrow the gap greatly.", "The gap in r²SCAN is usually too narrow, unless a real 4f level lies inside it.", "The ground state's values with spin–orbit coupling are our DFT code's without it, plus the changes that VASP finds in r²SCAN, since our DFT code can't add it with our PAW files that hold 4f electrons in the core."], "caution": "Some of these results are doubtful; see the notes after them.", "structure": {"cell": {"a": 6.116, "c": 14.831}, "sites": [["Ba", "6c", 0, 0, 0.2514], ["Pr", "3a", 0, 0, 0], ["Sb", "3b", 0, 0, 0.5], ["O", "18f", 0.0296, 0.4686, 0.2441]], "relaxed_in": "r²SCAN", "starting_structure": "a calculated one from the Materials Project"}, "values": {"conductivity_W_per_m_K": 1.3, "conductivity_by_axis_W_per_m_K": {"a": 1.3, "b": 1.3, "c": 1.3}, "isotopically_pure_conductivity_W_per_m_K": 1.3, "conductivity_in_100_nm_grains_W_per_m_K": 1.3, "frequency_below_which_heat_is_carried_in_100_nm_grains_cm-1": {"50%": 132, "90%": 409}, "percent_of_heat_by_the_lowest_three_branches_in_100_nm_grains": 25, "lattice_thermal_diffusivity_mm2_per_s": 0.6, "isochoric_heat_capacity_MJ_per_m3_K": 2.15, "heat_carriers": {"median_free_path_nm": 1.6, "median_speed_km_per_s": 1.9, "median_lifetime_ps": 0.88, "percent_of_heat_capacity_that_carries_half_the_heat": 12}, "frequency_below_which_heat_is_carried_cm-1": {"50%": 131, "90%": 407}, "percent_of_heat_by_frequency_cm-1": {"0 to 100": 36, "100 to 200": 40, "200 to 300": 7, "300 to 400": 6, "400 to 500": 2, "500 to 600": 7, "over 600": 1}, "percent_of_heat_by_branch": {"1": 9, "2": 12, "3": 5, "4": 3, "5": 3, "6": 3, "7 to 30": 65}, "modes_that_carry_the_most_heat": [{"branch": 2, "at": "q = (1/9, 0, 0)", "equivalent_wavevectors": 6, "frequency_cm-1": 21, "speed_km_per_s": 2.9, "lifetime_ps": 4.8, "percent_of_heat": 1.2}, {"branch": 3, "at": "q = (0, 0, 1/5)", "equivalent_wavevectors": 2, "frequency_cm-1": 24, "speed_km_per_s": 5.3, "lifetime_ps": 4.8, "percent_of_heat": 0.8}, {"branch": 2, "at": "q = (0, 1/9, 2/5)", "equivalent_wavevectors": 6, "frequency_cm-1": 32, "speed_km_per_s": 2.7, "lifetime_ps": 4.3, "percent_of_heat": 0.6}, {"branch": 2, "at": "q = (1/9, 0, 1/5)", "equivalent_wavevectors": 6, "frequency_cm-1": 23, "speed_km_per_s": 2.9, "lifetime_ps": 2.7, "percent_of_heat": 0.5}, {"branch": 3, "at": "q = (0, 0, 2/5)", "equivalent_wavevectors": 2, "frequency_cm-1": 47, "speed_km_per_s": 4.9, "lifetime_ps": 3.6, "percent_of_heat": 0.5}, {"branch": 2, "at": "q = (0, 1/9, 1/5)", "equivalent_wavevectors": 6, "frequency_cm-1": 21, "speed_km_per_s": 2.4, "lifetime_ps": 3.3, "percent_of_heat": 0.4}, {"branch": 2, "at": "q = (1/9, 0, 2/5)", "equivalent_wavevectors": 6, "frequency_cm-1": 33, "speed_km_per_s": 3.2, "lifetime_ps": 2.2, "percent_of_heat": 0.4}, {"branch": 2, "at": "q = (0, 1/9, 3/5)", "equivalent_wavevectors": 6, "frequency_cm-1": 43, "speed_km_per_s": 2.5, "lifetime_ps": 3.9, "percent_of_heat": 0.4}], "heat_capacity_weighted_anharmonic_linewidth_percent_of_frequency": 4.8, "cubic_forces_at_classical_thermal_displacements_percent_of_harmonic": 15, "four_phonon_percent_of_heat_carrying_phonons_scattering": 28, "tunnelling_percent_of_conductivity": 28}, "ground_state": {"method": "r²SCAN", "program": "our DFT code", "energy_above_hull_meV_per_atom": 0, "magnetic_order_without_4f_moments": "none"}, "notes_on_the_results": {"notes": ["The conductivity would be 37% higher without four-phonon scattering, and 2% lower in the relaxation-time approximation.", "The grains' walls are taken to scatter every phonon. The conductivity in grains includes 0.37 W/(m K) of tunnelling, which was calculated again with the walls' scattering added to the modes' widths.", "Tunnelling isn't calculated again for the mean values without four-phonon scattering and with one isotope of each element, but is held at 0.36 W/(m K).", "By the fitted force constants, the lowest optical mode at Γ is 33 cm⁻¹, with 91% of its kinetic energy on O; and the lowest mode of the waves that double the cell, at q = (1/2, 0, 1/2), is 54 cm⁻¹, moving the atoms mostly perpendicular to c, with 60% of its kinetic energy on Ba, 22% on O and 18% on Pr. Under 40 cm⁻¹ the fit can be off by tens of cm⁻¹, and can hide a weak instability. A mode can be low because its atoms are heavy, so these shares needn't show which atom is held most loosely.", "At 300 K its phonons are strongly damped. Heat then also shifts their frequencies, which is left out, and can change the value by a third or more.", "A separate calculation of its harmonic spectrum, by frozen waves, found no imaginary mode at its own wavevectors."]}, "run_times": {"this_property": ["Drawing of randomly displaced supercells: 2 s on 4 vCPUs (Intel Xeon).", "Our DFT code, r²SCAN single point, 124 runs: from 10 s (30 atoms, 4 k-points) to 26 s (40 atoms, 2×2×2 k-mesh) on 4 vCPUs (AMD EPYC), summing to 36 min.", "Our DFT code, r²SCAN single point, 22 runs (50 atoms): from 8 s to 12 s (both of those: 2×2×2 k-mesh) on 16 vCPUs (AMD EPYC), summing to 3.6 min.", "Our DFT code, r²SCAN DFPT permittivity and Born charges with their ground state (10 atoms, 4×4×4 k-mesh, 4×4×4 k-mesh for the field's response in a reduced basis, 8×8×8 k-mesh for the sum of the electric susceptibility): 68 s on 16 vCPUs (AMD EPYC).", "phono3py and FourPhonon, phonon Boltzmann transport with three-phonon scattering and randomly sampled four-phonon processes, after a fit of force constants to given forces (10 atoms, 1,215 three-phonon q-points): 5.5 min on 16 vCPUs (AMD EPYC).", "Together these used 5.1 vCPU-hours."]}}